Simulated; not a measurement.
{"conductor": "Ti (hcp)", "boundary": "(22-41)[1-100] symmetric tilt boundary", "disorientation_deg": 18, "series": ["The resistance of grain boundaries in Ti (hcp): symmetric tilt about [1-100]", "The resistance of grain boundaries in Ti (hcp): twins by 180° about the boundary's normal", "The resistance of the (22-41)[1-100] symmetric tilt boundary in hcp conductors"], "method": "Landauer transmission at zero bias between two semi-infinite perfect crystals, from plane-wave PAW DFT in our DFT code, in r²SCAN, PBEsol and LDA, all on one structure. The junction's potential comes from a slab of 152 atoms, with about 15 Å or more of each crystal, k-points that span 38 Å or more, a Gaussian smearing of 0.1 eV and no search for lower electronic states. Each crystal's potential comes from a bulk run of its own. The plane waves fade out smoothly around 360 eV in r²SCAN, 330 eV in PBEsol and 360 eV in LDA. The conductance per area, G, is averaged over the electrons' energies at 300 K, with the atoms at rest, and is summed over 626 inequivalent k-points in r²SCAN, which the program refined. With G₁ and G₂ the perfect crystals' ballistic conductances, the specific resistance is 1/G − (1/G₁ + 1/G₂)/2, a formula that takes the arriving electrons' directions to be randomised. G is both spins' sum, as if they mixed freely in the crystals. 1 fΩ m² is 10⁻¹⁵ Ω m². In r²SCAN, PBEsol and LDA we left out the program's second self-consistent run, at 300 K and on refined k-points.", "structure_found_by": "The clean boundary is flat, ordered and at 0 K. 9,699 trials on interatomic potentials, ranked by the learned potential PET-MAD, proposed its forms. r²SCAN relaxed the best in a periodic bicrystal, whose boundaries are about 13 Å apart, and this is the lowest that ended soundly, or the simplest that ties with it. It was then set between two perfect crystals at r²SCAN's lattice, which were held at the offset of that bicrystal's grains, and r²SCAN relaxed the 25 Å between them again, in a slab with about 7 Å or more of each.", "tests": "On 15 ordered grain boundaries in 11 conductors, 25 Å of each crystal in the slab changed the resistance by at most 0.5%. Relaxing a region about 10 Å thicker around each of those boundaries changed its resistance by at most 2%. As a second code, SIESTA with TBtrans repeated 200 of our smaller ordered boundaries in PBEsol, on the same structures and by the same formula. Of those, 95 had a guest, and 183 were drawn at random. It gave no result on 2 more. Our DFT code's whole resistance differed from SIESTA's by a median 1.3%, and by at most 20%.", "lab_check": "This method missed its lab check. As a share of what measured polycrystals show for each boundary crossed, which is itself uncertain by up to twofold, the median resistance of clean coincidence boundaries was about 90% in Al, 20% in Cu and 20% in Ni. Against less certain measurements it was about 50% in Au and 80% in Mo. Aluminium's coherent twin resisted 9 times as much as in its one measurement, in each of two programs. Earlier studies by this method missed too, as real boundaries in bulk metals resisted more than the calculated ones.", "doubts": ["Some of these results are doubtful; see the notes after them."], "results": {"r²SCAN": {"specific_resistance_fOhm_m2": 1.29, "conductance_per_fOhm_m2": 0.3414, "perfect_crystal's_ballistic_conductance_per_fOhm_m2": 0.61, "percent_of_channels_reflected": 44.0, "specific_resistance_by_spin_fOhm_m2": {"up": 2.24, "down": 2.95}, "program's_estimate_of_the_k_sum's_error_in_the_conductance_percent": 0.9}, "PBEsol": {"specific_resistance_fOhm_m2": 0.912, "conductance_per_fOhm_m2": 0.4032, "perfect_crystal's_ballistic_conductance_per_fOhm_m2": 0.638, "percent_of_channels_reflected": 36.8, "specific_resistance_by_spin_fOhm_m2": {"up": 1.81, "down": 1.81}, "program's_estimate_of_the_k_sum's_error_in_the_conductance_percent": 0.9}, "LDA": {"specific_resistance_fOhm_m2": 0.939, "conductance_per_fOhm_m2": 0.4011, "perfect_crystal's_ballistic_conductance_per_fOhm_m2": 0.644, "percent_of_channels_reflected": 37.7, "specific_resistance_by_spin_fOhm_m2": {"up": 1.88, "down": 1.88}, "program's_estimate_of_the_k_sum's_error_in_the_conductance_percent": 0.9}}, "range_across_methods_as_percent_of_their_mean": 36.0, "resistivity_that_one_such_boundary_across_a_line_every_10_nm_would_add_uOhm_cm": {"r²SCAN": 12.9, "PBEsol": 9.12, "LDA": 9.39}, "copper_calculated_likewise": {"boundary": "Σ5 (210)[001] symmetric tilt boundary", "specific_resistance_fOhm_m2": {"r²SCAN": 0.142, "PBEsol": 0.14, "LAK": 0.146}, "this_boundary's_over_that": {"r²SCAN": 9.1, "PBEsol": 6.5}}, "the_boundary": {"about": "In r²SCAN, for the clean boundary in the periodic bicrystal. A bond joins atoms within 3.52 Å. An atom is disturbed if its neighbours lie, as a root mean square, over a tenth of the shortest bond from their places in either grain. The grains are distorted even in their middles, so the bicrystal's two boundaries interact. ", "lattice_constants_A": [2.936, 2.936, 4.638], "energy_J_m2": 0.636, "excess_volume_A3_per_A2": 0.09, "repeat's_area_A2": 47.8, "the_boundary's_plane_is": "a glide plane", "disturbed_atoms_per_nm2": 27.2, "net_bonds_missing_per_nm2": 2.1, "shortest_distances_A": {"bicrystal": {"Ti–Ti": 2.65}, "bulk": {"Ti–Ti": 2.87}}}, "its_electrons": {"method": "r²SCAN", "percent_reflected_at_0.15_eV_below_the_Fermi_level_at_it_and_0.15_eV_above": [42, 44, 45], "least_and_most_moment_muB": {"Ti": [-0.51, 0.41]}}, "structure": {"repeat_in_the_plane_A": [[5.0848, 0.0, 0.0], [-2.5424, 9.3921, 0.0]], "lower_crystal": {"fills_the_heights_below_A": 0.497, "vectors_A": [[5.0848, 0.0, 0.0], [-2.5424, 9.3921, 0.0], [0.0, -4.5813, 0.7249]], "atoms_A": [["Ti", 1.696, 5.858, 6.478], ["Ti", 3.391, 3.567, 6.84]]}, "atoms_between_A": [["Ti", 1.695, 4.939, 0.675], ["Ti", 3.394, 2.651, 1.039], ["Ti", 1.698, 0.353, 1.396], ["Ti", 0.854, 7.458, 1.776], ["Ti", -0.845, 5.175, 2.13], ["Ti", 0.854, 2.882, 2.488], ["Ti", 4.243, 0.584, 2.84], ["Ti", -1.689, 7.694, 3.236], ["Ti", 1.706, 5.404, 3.583], ["Ti", 3.401, 3.113, 3.935], ["Ti", 1.708, 0.809, 4.281], ["Ti", 0.862, 7.922, 4.693], ["Ti", -0.835, 5.638, 5.03], ["Ti", 0.863, 3.349, 5.376], ["Ti", 4.266, 1.031, 5.708], ["Ti", -1.666, 8.146, 6.165], ["Ti", 1.708, 5.878, 6.492], ["Ti", 3.415, 3.582, 6.813], ["Ti", 1.733, 1.259, 7.124], ["Ti", 0.886, 8.389, 7.641], ["Ti", -0.814, 6.11, 7.96], ["Ti", 0.89, 3.797, 8.251], ["Ti", 4.298, 1.48, 8.552], ["Ti", -1.617, 8.606, 9.126], ["Ti", 1.718, 6.364, 9.403], ["Ti", 3.432, 4.048, 9.688], ["Ti", 1.834, 1.692, 9.943], ["Ti", 1.026, 8.807, 10.708], ["Ti", -0.864, 6.634, 10.941], ["Ti", 0.898, 4.325, 11.072], ["Ti", 4.481, 1.94, 11.252], ["Ti", -1.404, 9.036, 12.411], ["Ti", 1.747, 6.776, 12.502], ["Ti", 3.516, 4.413, 12.496], ["Ti", 1.924, 2.227, 12.527], ["Ti", 4.464, 2.199, 13.916], ["Ti", 0.958, 4.403, 13.967], ["Ti", -0.802, 6.774, 13.969], ["Ti", 1.135, 9.01, 14.079], ["Ti", 1.927, 1.897, 15.179], ["Ti", 3.437, 4.295, 15.374], ["Ti", 1.676, 6.599, 15.534], ["Ti", -1.538, 8.772, 15.79], ["Ti", 4.356, 1.66, 16.503], ["Ti", 0.891, 4.003, 16.769], ["Ti", -0.819, 6.32, 17.062], ["Ti", 0.914, 8.574, 17.339], ["Ti", 1.749, 1.446, 17.904], ["Ti", 3.428, 3.763, 18.207], ["Ti", 1.726, 6.076, 18.499], ["Ti", -1.659, 8.352, 18.825], ["Ti", 4.272, 1.224, 19.33], ["Ti", 0.87, 3.549, 19.645], ["Ti", -0.837, 5.842, 19.971], ["Ti", 0.873, 8.112, 20.299], ["Ti", 1.721, 0.999, 20.748], ["Ti", 3.405, 3.313, 21.082], ["Ti", 1.707, 5.603, 21.429], ["Ti", -1.683, 7.889, 21.768], ["Ti", 4.248, 0.775, 22.177], ["Ti", 0.857, 3.079, 22.524], ["Ti", -0.838, 5.371, 22.876], ["Ti", 0.852, 7.66, 23.224], ["Ti", 1.699, 0.551, 23.619], ["Ti", 3.395, 2.849, 23.971], ["Ti", 1.696, 5.141, 24.33], ["Ti", -1.69, 7.424, 24.684], ["Ti", 4.239, 0.32, 25.063], ["Ti", 0.851, 2.618, 25.42], ["Ti", -0.848, 4.906, 25.784]], "upper_crystal": {"fills_the_heights_above_A": 25.962, "vectors_A": [[-5.0848, 0.0, 0.0], [2.5424, -9.3921, 0.0], [0.0, 4.5813, 0.7249]], "atoms_A": [["Ti", 0.847, 3.534, 19.62], ["Ti", -0.848, 5.825, 19.982]]}}, "notes_on_the_results": {"doubts": ["In PBEsol and LDA: the program warned of lost moment."]}, "run_times": ["r²SCAN relaxation between two leads, in our DFT code (108 atoms): 51 s on one H100.", "r²SCAN transmission in our DFT code (152 atoms): 460 s on one H100.", "PBEsol transmission in our DFT code (152 atoms): 542 s on one H100.", "LDA transmission in our DFT code (152 atoms): 525 s on one H100."]}